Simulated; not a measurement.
{"series": "A molecule breaks one of a surface atom's bonds (the etchant: HF; the proton's relay: none; the surface: Si(111), with one H on each top Si atom; the site: 1; the bond: to *Si (a back bond); the atom's bonds to the solid: 3)", "what_changes": "the atom's end groups", "about": "These values are gathered from the members' own records, and the series may have further members that aren't given here. A pair of members is compared in the methods that have both. The methods disagree on it if two put it in opposite orders, each by more than any stated margin, and it's otherwise too close to tell if one is within that margin. Signs are counted likewise. A percentage is null where the mean size is within the margin. Agreement between methods doesn't show that they're right.", "quantities": [{"quantity": "the barrier from the lowest earlier minimum on the surface to the saddle, in eV", "methods_and_checks": ["Plane-wave PAW DFT on slabs in the DFT code, with no zero-point terms. A learned potential proposed the structures, r²SCAN+rVV10 converged them, and any other method is a single point on those. Where 17 saddles from the same search were set against experiments, mostly for small molecules on silicon and metals, r²SCAN+rVV10's energy from the gas was off by 0.38 eV on average (70% of their mean size), and too low in 16. Against seven measured activation energies of eliminations from silanes, halodisilanes and germanes in the gas, r²SCAN+rVV10 with zero-point terms was off by 0.18 eV on average (8%), and missed our mark on the changes between like reactions (0.28 eV off, or about 100% of their mean size). On those molecules ωB97M-V (7%) and CCSD(T) (5%) met our marks. The highest step of one atom's removal didn't predict the measured activation energies of eight whole etches of Si and SiO₂, and missed our mark. Three of those, all by halogens or their atoms, had a stage for which no path to a stable product was found, and the other five were off by 0.8 eV on average (about 80%). RPBE has no dispersion term, so can put a state that dispersion binds, as it does a large adsorbed molecule, far too high. The methods' agreement is therefore also counted without it. A value “on a cluster” is a hybrid's on the slab, corrected to the named method on a cluster that is cut from it, and so isn't independent of that hybrid's."], "members": [{"member": "F", "r²SCAN+rVV10": 1.75, "CCSD(T) on a cluster": 2.16, "HSE06-D3(BJ)": 1.99, "rev-vdW-DF2": 1.75, "RPBE": 1.98, "ωB97M-V": 2.0}, {"member": "H", "r²SCAN+rVV10": 1.81, "CCSD(T) on a cluster": 2.21, "HSE06-D3(BJ)": 2.02, "rev-vdW-DF2": 1.76, "RPBE": 1.95, "ωB97M-V": 2.06}], "agreement": {"margin": 0.03, "all methods but CCSD(T) on a cluster and RPBE": {"on_each_member's_sign": {"agree": 2, "disagree": 0}, "on_each_pair's_order": {"agree": 0, "disagree": 0, "too_close_to_tell": 1}}, "all methods": {"on_each_member's_sign": {"agree": 2, "disagree": 0}, "on_each_pair's_order": {"agree": 0, "disagree": 0, "too_close_to_tell": 1}}, "HSE06-D3(BJ) against r²SCAN+rVV10": {"on_each_member's_sign": {"agree": 2, "disagree": 0}, "on_each_pair's_order": {"agree": 0, "disagree": 0, "too_close_to_tell": 1}, "mean_difference": 0.225, "mean_absolute_difference_as_percent_of_the_mean_size": 12.6, "mean_absolute_difference_in_changes_between_members_as_percent_of_their_mean_size": 50.0}, "rev-vdW-DF2 against r²SCAN+rVV10": {"on_each_member's_sign": {"agree": 2, "disagree": 0}, "on_each_pair's_order": {"agree": 0, "disagree": 0, "too_close_to_tell": 1}, "mean_difference": -0.025, "mean_absolute_difference_as_percent_of_the_mean_size": 1.4, "mean_absolute_difference_in_changes_between_members_as_percent_of_their_mean_size": 83.3}, "ωB97M-V against r²SCAN+rVV10": {"on_each_member's_sign": {"agree": 2, "disagree": 0}, "on_each_pair's_order": {"agree": 1, "disagree": 0}, "mean_difference": 0.25, "mean_absolute_difference_as_percent_of_the_mean_size": 14.0, "mean_absolute_difference_in_changes_between_members_as_percent_of_their_mean_size": 0.0}, "CCSD(T) on a cluster against r²SCAN+rVV10": {"on_each_member's_sign": {"agree": 2, "disagree": 0}, "on_each_pair's_order": {"agree": 1, "disagree": 0}, "mean_difference": 0.405, "mean_absolute_difference_as_percent_of_the_mean_size": 22.8, "mean_absolute_difference_in_changes_between_members_as_percent_of_their_mean_size": 16.7}, "RPBE against r²SCAN+rVV10": {"on_each_member's_sign": {"agree": 2, "disagree": 0}, "on_each_pair's_order": {"agree": 0, "disagree": 0, "too_close_to_tell": 1}, "mean_difference": 0.185, "mean_absolute_difference_as_percent_of_the_mean_size": 10.4, "mean_absolute_difference_in_changes_between_members_as_percent_of_their_mean_size": 150.0}}}, {"quantity": "the largest rise on the whole way from the reactants to the products, any desorption included, in eV", "methods_and_checks": ["Plane-wave PAW DFT on slabs in the DFT code, with no zero-point terms. A learned potential proposed the structures, r²SCAN+rVV10 converged them, and any other method is a single point on those. Where 17 saddles from the same search were set against experiments, mostly for small molecules on silicon and metals, r²SCAN+rVV10's energy from the gas was off by 0.38 eV on average (70% of their mean size), and too low in 16. Against seven measured activation energies of eliminations from silanes, halodisilanes and germanes in the gas, r²SCAN+rVV10 with zero-point terms was off by 0.18 eV on average (8%), and missed our mark on the changes between like reactions (0.28 eV off, or about 100% of their mean size). On those molecules ωB97M-V (7%) and CCSD(T) (5%) met our marks. The highest step of one atom's removal didn't predict the measured activation energies of eight whole etches of Si and SiO₂, and missed our mark. Three of those, all by halogens or their atoms, had a stage for which no path to a stable product was found, and the other five were off by 0.8 eV on average (about 80%). RPBE has no dispersion term, so can put a state that dispersion binds, as it does a large adsorbed molecule, far too high. The methods' agreement is therefore also counted without it. A value “on a cluster” is a hybrid's on the slab, corrected to the named method on a cluster that is cut from it, and so isn't independent of that hybrid's."], "members": [{"member": "F", "r²SCAN+rVV10": 1.75, "CCSD(T) on a cluster": 2.16, "HSE06-D3(BJ)": 1.99, "rev-vdW-DF2": 1.75, "RPBE": 1.98, "ωB97M-V": 2.0}, {"member": "H", "r²SCAN+rVV10": 1.81, "CCSD(T) on a cluster": 2.21, "HSE06-D3(BJ)": 2.02, "rev-vdW-DF2": 1.76, "RPBE": 1.95, "ωB97M-V": 2.06}], "agreement": {"margin": 0.03, "all methods but CCSD(T) on a cluster and RPBE": {"on_each_member's_sign": {"agree": 2, "disagree": 0}, "on_each_pair's_order": {"agree": 0, "disagree": 0, "too_close_to_tell": 1}}, "all methods": {"on_each_member's_sign": {"agree": 2, "disagree": 0}, "on_each_pair's_order": {"agree": 0, "disagree": 0, "too_close_to_tell": 1}}, "HSE06-D3(BJ) against r²SCAN+rVV10": {"on_each_member's_sign": {"agree": 2, "disagree": 0}, "on_each_pair's_order": {"agree": 0, "disagree": 0, "too_close_to_tell": 1}, "mean_difference": 0.225, "mean_absolute_difference_as_percent_of_the_mean_size": 12.6, "mean_absolute_difference_in_changes_between_members_as_percent_of_their_mean_size": 50.0}, "rev-vdW-DF2 against r²SCAN+rVV10": {"on_each_member's_sign": {"agree": 2, "disagree": 0}, "on_each_pair's_order": {"agree": 0, "disagree": 0, "too_close_to_tell": 1}, "mean_difference": -0.025, "mean_absolute_difference_as_percent_of_the_mean_size": 1.4, "mean_absolute_difference_in_changes_between_members_as_percent_of_their_mean_size": 83.3}, "ωB97M-V against r²SCAN+rVV10": {"on_each_member's_sign": {"agree": 2, "disagree": 0}, "on_each_pair's_order": {"agree": 1, "disagree": 0}, "mean_difference": 0.25, "mean_absolute_difference_as_percent_of_the_mean_size": 14.0, "mean_absolute_difference_in_changes_between_members_as_percent_of_their_mean_size": 0.0}, "CCSD(T) on a cluster against r²SCAN+rVV10": {"on_each_member's_sign": {"agree": 2, "disagree": 0}, "on_each_pair's_order": {"agree": 1, "disagree": 0}, "mean_difference": 0.405, "mean_absolute_difference_as_percent_of_the_mean_size": 22.8, "mean_absolute_difference_in_changes_between_members_as_percent_of_their_mean_size": 16.7}, "RPBE against r²SCAN+rVV10": {"on_each_member's_sign": {"agree": 2, "disagree": 0}, "on_each_pair's_order": {"agree": 0, "disagree": 0, "too_close_to_tell": 1}, "mean_difference": 0.185, "mean_absolute_difference_as_percent_of_the_mean_size": 10.4, "mean_absolute_difference_in_changes_between_members_as_percent_of_their_mean_size": 150.0}}}, {"quantity": "the saddle's energy from the gas, in eV", "methods_and_checks": ["Plane-wave PAW DFT on slabs in the DFT code, with no zero-point terms. A learned potential proposed the structures, r²SCAN+rVV10 converged them, and any other method is a single point on those. Where 17 saddles from the same search were set against experiments, mostly for small molecules on silicon and metals, r²SCAN+rVV10's energy from the gas was off by 0.38 eV on average (70% of their mean size), and too low in 16. Against seven measured activation energies of eliminations from silanes, halodisilanes and germanes in the gas, r²SCAN+rVV10 with zero-point terms was off by 0.18 eV on average (8%), and missed our mark on the changes between like reactions (0.28 eV off, or about 100% of their mean size). On those molecules ωB97M-V (7%) and CCSD(T) (5%) met our marks. The highest step of one atom's removal didn't predict the measured activation energies of eight whole etches of Si and SiO₂, and missed our mark. Three of those, all by halogens or their atoms, had a stage for which no path to a stable product was found, and the other five were off by 0.8 eV on average (about 80%). RPBE has no dispersion term, so can put a state that dispersion binds, as it does a large adsorbed molecule, far too high. The methods' agreement is therefore also counted without it. A value “on a cluster” is a hybrid's on the slab, corrected to the named method on a cluster that is cut from it, and so isn't independent of that hybrid's."], "members": [{"member": "F", "r²SCAN+rVV10": 1.46, "CCSD(T) on a cluster": 1.9, "HSE06-D3(BJ)": 1.71, "rev-vdW-DF2": 1.48, "RPBE": 1.89, "ωB97M-V": 1.73}, {"member": "H", "r²SCAN+rVV10": 1.67, "CCSD(T) on a cluster": 2.12, "HSE06-D3(BJ)": 1.88, "rev-vdW-DF2": 1.63, "RPBE": 1.98, "ωB97M-V": 1.95}], "agreement": {"margin": 0.03, "all methods but CCSD(T) on a cluster and RPBE": {"on_each_member's_sign": {"agree": 2, "disagree": 0}, "on_each_pair's_order": {"agree": 1, "disagree": 0}}, "all methods": {"on_each_member's_sign": {"agree": 2, "disagree": 0}, "on_each_pair's_order": {"agree": 1, "disagree": 0}}, "HSE06-D3(BJ) against r²SCAN+rVV10": {"on_each_member's_sign": {"agree": 2, "disagree": 0}, "on_each_pair's_order": {"agree": 1, "disagree": 0}, "mean_difference": 0.23, "mean_absolute_difference_as_percent_of_the_mean_size": 14.7, "mean_absolute_difference_in_changes_between_members_as_percent_of_their_mean_size": 19.0}, "rev-vdW-DF2 against r²SCAN+rVV10": {"on_each_member's_sign": {"agree": 2, "disagree": 0}, "on_each_pair's_order": {"agree": 1, "disagree": 0}, "mean_difference": -0.01, "mean_absolute_difference_as_percent_of_the_mean_size": 1.9, "mean_absolute_difference_in_changes_between_members_as_percent_of_their_mean_size": 28.6}, "ωB97M-V against r²SCAN+rVV10": {"on_each_member's_sign": {"agree": 2, "disagree": 0}, "on_each_pair's_order": {"agree": 1, "disagree": 0}, "mean_difference": 0.275, "mean_absolute_difference_as_percent_of_the_mean_size": 17.6, "mean_absolute_difference_in_changes_between_members_as_percent_of_their_mean_size": 4.8}, "CCSD(T) on a cluster against r²SCAN+rVV10": {"on_each_member's_sign": {"agree": 2, "disagree": 0}, "on_each_pair's_order": {"agree": 1, "disagree": 0}, "mean_difference": 0.445, "mean_absolute_difference_as_percent_of_the_mean_size": 28.4, "mean_absolute_difference_in_changes_between_members_as_percent_of_their_mean_size": 4.8}, "RPBE against r²SCAN+rVV10": {"on_each_member's_sign": {"agree": 2, "disagree": 0}, "on_each_pair's_order": {"agree": 1, "disagree": 0}, "mean_difference": 0.37, "mean_absolute_difference_as_percent_of_the_mean_size": 23.6, "mean_absolute_difference_in_changes_between_members_as_percent_of_their_mean_size": 57.1}}}, {"quantity": "the adsorption energy, in eV", "methods_and_checks": ["Plane-wave PAW DFT on slabs in the DFT code, with no zero-point terms. A learned potential proposed the structures, r²SCAN+rVV10 converged them, and any other method is a single point on those. Where 17 saddles from the same search were set against experiments, mostly for small molecules on silicon and metals, r²SCAN+rVV10's energy from the gas was off by 0.38 eV on average (70% of their mean size), and too low in 16. Against seven measured activation energies of eliminations from silanes, halodisilanes and germanes in the gas, r²SCAN+rVV10 with zero-point terms was off by 0.18 eV on average (8%), and missed our mark on the changes between like reactions (0.28 eV off, or about 100% of their mean size). On those molecules ωB97M-V (7%) and CCSD(T) (5%) met our marks. The highest step of one atom's removal didn't predict the measured activation energies of eight whole etches of Si and SiO₂, and missed our mark. Three of those, all by halogens or their atoms, had a stage for which no path to a stable product was found, and the other five were off by 0.8 eV on average (about 80%). RPBE has no dispersion term, so can put a state that dispersion binds, as it does a large adsorbed molecule, far too high. The methods' agreement is therefore also counted without it. A value “on a cluster” is a hybrid's on the slab, corrected to the named method on a cluster that is cut from it, and so isn't independent of that hybrid's."], "members": [{"member": "F", "r²SCAN+rVV10": -0.29, "CCSD(T) on a cluster": -0.26, "HSE06-D3(BJ)": -0.27, "rev-vdW-DF2": -0.27, "RPBE": -0.09, "ωB97M-V": -0.27}, {"member": "H", "r²SCAN+rVV10": -0.14, "CCSD(T) on a cluster": -0.1, "HSE06-D3(BJ)": -0.13, "rev-vdW-DF2": -0.13, "RPBE": 0.02, "ωB97M-V": -0.11}], "agreement": {"margin": 0.03, "all methods but CCSD(T) on a cluster and RPBE": {"on_each_member's_sign": {"agree": 2, "disagree": 0}, "on_each_pair's_order": {"agree": 1, "disagree": 0}}, "all methods": {"on_each_member's_sign": {"agree": 1, "disagree": 0, "too_close_to_tell": 1}, "on_each_pair's_order": {"agree": 1, "disagree": 0}}, "HSE06-D3(BJ) against r²SCAN+rVV10": {"on_each_member's_sign": {"agree": 2, "disagree": 0}, "on_each_pair's_order": {"agree": 1, "disagree": 0}, "mean_difference": 0.015, "mean_absolute_difference_as_percent_of_the_mean_size": 7.0, "mean_absolute_difference_in_changes_between_members_as_percent_of_their_mean_size": 6.7}, "rev-vdW-DF2 against r²SCAN+rVV10": {"on_each_member's_sign": {"agree": 2, "disagree": 0}, "on_each_pair's_order": {"agree": 1, "disagree": 0}, "mean_difference": 0.015, "mean_absolute_difference_as_percent_of_the_mean_size": 7.0, "mean_absolute_difference_in_changes_between_members_as_percent_of_their_mean_size": 6.7}, "ωB97M-V against r²SCAN+rVV10": {"on_each_member's_sign": {"agree": 2, "disagree": 0}, "on_each_pair's_order": {"agree": 1, "disagree": 0}, "mean_difference": 0.025, "mean_absolute_difference_as_percent_of_the_mean_size": 11.6, "mean_absolute_difference_in_changes_between_members_as_percent_of_their_mean_size": 6.7}, "CCSD(T) on a cluster against r²SCAN+rVV10": {"on_each_member's_sign": {"agree": 2, "disagree": 0}, "on_each_pair's_order": {"agree": 1, "disagree": 0}, "mean_difference": 0.035, "mean_absolute_difference_as_percent_of_the_mean_size": 16.3, "mean_absolute_difference_in_changes_between_members_as_percent_of_their_mean_size": 6.7}, "RPBE against r²SCAN+rVV10": {"on_each_member's_sign": {"agree": 1, "disagree": 0, "too_close_to_tell": 1}, "on_each_pair's_order": {"agree": 1, "disagree": 0}, "mean_difference": 0.18, "mean_absolute_difference_as_percent_of_the_mean_size": 83.7, "mean_absolute_difference_in_changes_between_members_as_percent_of_their_mean_size": 26.7}}}, {"quantity": "the reaction energy, in eV", "methods_and_checks": ["Plane-wave PAW DFT on slabs in the DFT code, with no zero-point terms. A learned potential proposed the structures, r²SCAN+rVV10 converged them, and any other method is a single point on those. Where 17 saddles from the same search were set against experiments, mostly for small molecules on silicon and metals, r²SCAN+rVV10's energy from the gas was off by 0.38 eV on average (70% of their mean size), and too low in 16. Against seven measured activation energies of eliminations from silanes, halodisilanes and germanes in the gas, r²SCAN+rVV10 with zero-point terms was off by 0.18 eV on average (8%), and missed our mark on the changes between like reactions (0.28 eV off, or about 100% of their mean size). On those molecules ωB97M-V (7%) and CCSD(T) (5%) met our marks. The highest step of one atom's removal didn't predict the measured activation energies of eight whole etches of Si and SiO₂, and missed our mark. Three of those, all by halogens or their atoms, had a stage for which no path to a stable product was found, and the other five were off by 0.8 eV on average (about 80%). RPBE has no dispersion term, so can put a state that dispersion binds, as it does a large adsorbed molecule, far too high. The methods' agreement is therefore also counted without it. A value “on a cluster” is a hybrid's on the slab, corrected to the named method on a cluster that is cut from it, and so isn't independent of that hybrid's."], "members": [{"member": "F", "r²SCAN+rVV10": -0.65, "CCSD(T) on a cluster": -0.55, "HSE06-D3(BJ)": -0.42, "rev-vdW-DF2": -0.51, "RPBE": -0.04, "ωB97M-V": -0.66}, {"member": "H", "note": "It's to the lowest product found. The path's own is -0.32 eV in r²SCAN+rVV10. ", "r²SCAN+rVV10": -0.43, "CCSD(T) on a cluster": -0.31, "HSE06-D3(BJ)": -0.24, "rev-vdW-DF2": -0.35, "RPBE": 0.07, "ωB97M-V": -0.45}], "agreement": {"margin": 0.03, "all methods but CCSD(T) on a cluster and RPBE": {"on_each_member's_sign": {"agree": 2, "disagree": 0}, "on_each_pair's_order": {"agree": 1, "disagree": 0}}, "all methods": {"on_each_member's_sign": {"agree": 1, "disagree": 1}, "on_each_pair's_order": {"agree": 1, "disagree": 0}}, "HSE06-D3(BJ) against r²SCAN+rVV10": {"on_each_member's_sign": {"agree": 2, "disagree": 0}, "on_each_pair's_order": {"agree": 1, "disagree": 0}, "mean_difference": 0.21, "mean_absolute_difference_as_percent_of_the_mean_size": 38.9, "mean_absolute_difference_in_changes_between_members_as_percent_of_their_mean_size": 18.2}, "rev-vdW-DF2 against r²SCAN+rVV10": {"on_each_member's_sign": {"agree": 2, "disagree": 0}, "on_each_pair's_order": {"agree": 1, "disagree": 0}, "mean_difference": 0.11, "mean_absolute_difference_as_percent_of_the_mean_size": 20.4, "mean_absolute_difference_in_changes_between_members_as_percent_of_their_mean_size": 27.3}, "ωB97M-V against r²SCAN+rVV10": {"on_each_member's_sign": {"agree": 2, "disagree": 0}, "on_each_pair's_order": {"agree": 1, "disagree": 0}, "mean_difference": -0.015, "mean_absolute_difference_as_percent_of_the_mean_size": 2.8, "mean_absolute_difference_in_changes_between_members_as_percent_of_their_mean_size": 4.5}, "CCSD(T) on a cluster against r²SCAN+rVV10": {"on_each_member's_sign": {"agree": 2, "disagree": 0}, "on_each_pair's_order": {"agree": 1, "disagree": 0}, "mean_difference": 0.11, "mean_absolute_difference_as_percent_of_the_mean_size": 20.4, "mean_absolute_difference_in_changes_between_members_as_percent_of_their_mean_size": 9.1}, "RPBE against r²SCAN+rVV10": {"on_each_member's_sign": {"agree": 1, "disagree": 1}, "on_each_pair's_order": {"agree": 1, "disagree": 0}, "mean_difference": 0.555, "mean_absolute_difference_as_percent_of_the_mean_size": 102.8, "mean_absolute_difference_in_changes_between_members_as_percent_of_their_mean_size": 50.0}}}]}